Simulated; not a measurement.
{"material": "ZrO2 with Al on 6.25% of the cation sites and Ta on 6.25% of the cation sites, stress-free", "series": ["Fluorite oxides with 2 Al on cation sites and 2 Ta on cation sites, in a cell of 32 formula units, stress-free: the host changes", "ZrO2 with 2 Al on cation sites and 2 X on cation sites, in a cell of 32 formula units, stress-free: the element X changes", "ZrO2 with n Al on cation sites and n Ta on cation sites, in a cell of 32 formula units, stress-free: the number n changes", "ZrO2 with 2 X on cation sites and 2 Ta on cation sites, in a cell of 32 formula units, stress-free: the element X changes"], "method": "Plane-wave PAW DFT in our DFT code, with static nuclei, in a neutral periodic cell of 32 formula units, Zr28Al2Ta2O64. Structures were searched with the learned potential PET-MAD, which also proposed the steps, and relaxed on r²SCAN+rVV10's forces at the k-point (¼, ¼, ¼). Values in r²SCAN, PBEsol and LDA are each relaxed again in that functional, on its own lattice, and HSE06's are single points on the r²SCAN+rVV10 structures. Energies, gaps and charges are taken on four k-points that include Γ, after a search for lower electronic states, which also tries spin in the main method, and in the others if the gap is narrow. A gap is between the last filled and the first empty level there, a defect's included. The smooth cutoff is centred at 570 eV, or 510 eV in HSE06. The cell's edges are free and its angles held, but for the monoclinic phase's own. The polar phase's long axis is a, its polar and spacer layers alternate along b, and its polar axis is c. Space groups are those of the pure oxides. Each phase was tested for a plateau by relaxing its atoms further, towards 0.001 eV/Å, and then its cell if they moved, and any fall of over 0.5 meV per formula unit was kept. The cations are in one fixed quasi-random arrangement. Coordinations are Hoppe's effective ones, with their weighted bond lengths. The search for the tetragonal phase leans against forms in which Hf and Zr lose their eighth bond, and of two searches for a sevenfold phase, one that keeps it whole is preferred to one that half collapses. Two cells' levels are lined up by the mean electrostatic potential at their O atoms. There is no vibrational, surface or interface energy.", "known_errors": ["The checks against measurements give mean differences, for r²SCAN+rVV10 unless another method is named. Our marks were set beforehand. A value's is in brackets, and changes between compositions or stresses have to be within 50% of their size, with 80% going the right way.", "The polar phase's lattice constants, against measured ones of HfO2 with Ce, Y or Zr and of ZrO2: 0.6% off on 16 values (mark 1%). This met our marks.", "The HSE06 gap, against a film of Hf0.5Zr0.5O2: 6% too high on 1 value (mark 10%). This met our marks.", "The tetragonal phase's energy over the monoclinic's at 0 K, against the heats of that change in hot HfO2 and ZrO2: 28% too high on 2 values (mark 30%); the change is 98% off. This missed our marks.", "Whether the dopants with which one lab found a high remanent polarisation (Y, La, Sr, Ba, Nd, Sm and Er) favour polar over monoclinic HfO2, at 6.25%, more than those with a low one (Al, Ga, In, Mg, Co and Ni): 42 of 42 pairs go the right way. This met our marks. The order within either group wasn't tested.", "Which way HfO2's phases move with more Y, Sr, Ba, Mg or Ce, against experiment: 5 of 6 go the right way. This met our marks. The wrong one is Mg's.", "Other dopants weren't checked, nor the effects of vacancies or strain.", "VASP's r²SCAN+rVV10 differs by 6% on 23 energies (of 36 meV per formula unit on average).", "In undoped crystals, on 33 energies (of 47 meV per formula unit on average), the differences from the RPA are 6% for r²SCAN+rVV10, 33% for r²SCAN, 13% for PBEsol, 35% for LDA and 50% for HSE06.", "A doped cell's stress-free phases are searched twice, the second time harder. So a lower form may remain.", "Another quasi-random arrangement of the dopants changed 84 energies between phases by 24% on average, and 28 meV per formula unit at most."], "energy_over_the_polar_phase_meV_per_formula_unit": {"monoclinic (P2₁/c)": {"r²SCAN+rVV10": -34.7, "r²SCAN": -49.5, "PBEsol": -51.9, "LDA": -40.4, "HSE06": -62.7, "methods_agree_on_the_sign": "yes"}, "antipolar orthorhombic (Pbca)": {"r²SCAN+rVV10": 7.5, "r²SCAN": 14.4, "PBEsol": 7.4, "LDA": 3.2, "HSE06": 17.8, "methods_agree_on_the_sign": "yes"}, "tetragonal (P4₂/nmc)": {"r²SCAN+rVV10": -0.9, "r²SCAN": -2.2, "PBEsol": 5.2, "LDA": -3.5, "HSE06": -0.5, "methods_agree_on_the_sign": "no"}}, "lowest_of_these": {"r²SCAN+rVV10": "monoclinic", "r²SCAN": "monoclinic", "PBEsol": "monoclinic", "LDA": "monoclinic", "HSE06": "monoclinic"}, "r²SCAN+rVV10_over_the_polar_phase_in_two_other_quasi_random_arrangements_searched_once_meV_per_formula_unit": [{"monoclinic": -40.6, "antipolar": -3.3, "tetragonal": -8.8}, {"monoclinic": -29.2, "antipolar": 11.9, "tetragonal": 3.0}], "changes": {"from": "ZrO2, stress-free", "the monoclinic (P2₁/c) phase's energy over the polar phase's, in meV per formula unit": {"r²SCAN+rVV10": -0.5, "r²SCAN": 0.9, "PBEsol": 0.8, "LDA": -0.9, "HSE06": 0.0, "methods_agree_on_the_sign": "too close to tell"}, "the antipolar orthorhombic (Pbca) phase's energy over the polar phase's, in meV per formula unit": {"r²SCAN+rVV10": 21.3, "r²SCAN": 24.4, "PBEsol": 18.6, "LDA": 16.4, "HSE06": 25.2, "methods_agree_on_the_sign": "yes"}, "the tetragonal (P4₂/nmc) phase's energy over the polar phase's, in meV per formula unit": {"r²SCAN+rVV10": -27.7, "r²SCAN": -32.6, "PBEsol": -20.8, "LDA": -13.6, "HSE06": -32.2, "methods_agree_on_the_sign": "yes"}, "the polar phase's gap, in eV": {"r²SCAN+rVV10": -0.23, "r²SCAN": -0.22, "PBEsol": -0.19, "LDA": -0.23, "HSE06": -0.22, "methods_agree_on_the_sign": "yes"}, "the polar phase's last filled and first empty levels, in eV": {"HSE06": [0.08, -0.14]}}, "phases": {"polar orthorhombic (Pca2₁)": {"search": "PET-MAD relaxed 51 starts, of which 51 kept this phase, and r²SCAN+rVV10 refined 2.", "r²SCAN+rVV10": {"a_b_c_A": [5.273, 5.019, 5.056], "volume_per_cation_site_A3": 33.45, "by_element": {"Al": {"coordination": 5.7, "bond_A": 1.962, "bader_charge_e": 2.6}, "Zr": {"coordination": 6.6, "bond_A": 2.137, "bader_charge_e": 2.69}, "Ta": {"coordination": 6.4, "bond_A": 2.033, "bader_charge_e": 3.04}, "O": {"coordination": 3.3, "bond_A": 2.116, "bader_charge_e": -1.35}}, "mean_anion_shifts_from_fluorite_A": {"tetragonal_along_a": 0.379, "polar_along_c": 0.251, "antipolar_along_c": 0.272}, "rms_shift_from_the_pure_phase_A": 0.12}, "r²SCAN": {"a_b_c_A": [5.295, 5.03, 5.07]}, "PBEsol": {"a_b_c_A": [5.257, 5.012, 5.045]}, "LDA": {"a_b_c_A": [5.208, 4.977, 5.005]}, "gap_eV": {"r²SCAN+rVV10": 4.17, "r²SCAN": 4.18, "PBEsol": 3.68, "LDA": 3.67, "HSE06": 5.3}}, "monoclinic (P2₁/c)": {"search": "PET-MAD relaxed 51 starts, of which 51 kept this phase, and r²SCAN+rVV10 refined 2.", "r²SCAN+rVV10": {"a_b_c_A": [5.311, 5.106, 5.157], "angles_deg": [90.0, 90.0, 98.9], "volume_per_cation_site_A3": 34.55, "by_element": {"Al": {"coordination": 5.4, "bond_A": 1.948, "bader_charge_e": 2.6}, "Zr": {"coordination": 6.6, "bond_A": 2.133, "bader_charge_e": 2.68}, "Ta": {"coordination": 6.6, "bond_A": 2.039, "bader_charge_e": 3.04}, "O": {"coordination": 3.3, "bond_A": 2.116, "bader_charge_e": -1.35}}}, "r²SCAN": {"a_b_c_A": [5.338, 5.123, 5.157], "angles_deg": [90.0, 90.0, 99.0]}, "PBEsol": {"a_b_c_A": [5.295, 5.098, 5.154], "angles_deg": [90.0, 90.0, 99.2]}, "LDA": {"a_b_c_A": [5.241, 5.057, 5.124], "angles_deg": [90.0, 90.0, 99.2]}, "gap_eV": {"r²SCAN+rVV10": 4.0, "r²SCAN": 4.06, "PBEsol": 3.48, "LDA": 3.45, "HSE06": 5.09}, "last_filled_and_first_empty_levels'_shifts_from_the_polar_phase_eV": {"HSE06": [0.02, -0.19]}}, "antipolar orthorhombic (Pbca)": {"search": "PET-MAD relaxed 51 starts, of which 51 kept this phase, and r²SCAN+rVV10 refined 3.", "r²SCAN+rVV10": {"a_b_c_A": [5.226, 4.995, 5.058], "volume_per_cation_site_A3": 33.0, "by_element": {"Al": {"coordination": 5.2, "bond_A": 1.965, "bader_charge_e": 2.6}, "Zr": {"coordination": 6.8, "bond_A": 2.145, "bader_charge_e": 2.69}, "Ta": {"coordination": 6.7, "bond_A": 2.046, "bader_charge_e": 3.04}, "O": {"coordination": 3.4, "bond_A": 2.124, "bader_charge_e": -1.35}}}, "r²SCAN": {"a_b_c_A": [5.235, 5.008, 5.074]}, "PBEsol": {"a_b_c_A": [5.216, 4.987, 5.045]}, "LDA": {"a_b_c_A": [5.178, 4.952, 5.003]}, "gap_eV": {"r²SCAN+rVV10": 4.06, "r²SCAN": 4.05, "PBEsol": 3.55, "LDA": 3.55, "HSE06": 5.18}, "last_filled_and_first_empty_levels'_shifts_from_the_polar_phase_eV": {"HSE06": [-0.05, -0.17]}}, "tetragonal (P4₂/nmc)": {"search": "PET-MAD relaxed 51 starts, of which 51 kept this phase, and r²SCAN+rVV10 refined 7.", "r²SCAN+rVV10": {"a_b_c_A": [5.239, 5.055, 5.063], "volume_per_cation_site_A3": 33.52, "by_element": {"Al": {"coordination": 4.0, "bond_A": 1.812, "bader_charge_e": 2.59}, "Zr": {"coordination": 6.3, "bond_A": 2.134, "bader_charge_e": 2.69}, "Ta": {"coordination": 6.0, "bond_A": 2.006, "bader_charge_e": 3.04}, "O": {"coordination": 3.0, "bond_A": 2.095, "bader_charge_e": -1.35}}, "rms_shift_from_the_pure_phase_A": 0.22, "share_of_Hf_and_Zr_with_eight_bonds_of_those_that_vacancies_allow": 0.75}, "r²SCAN": {"a_b_c_A": [5.268, 5.067, 5.076]}, "PBEsol": {"a_b_c_A": [5.22, 5.046, 5.053]}, "LDA": {"a_b_c_A": [5.131, 5.006, 5.014]}, "gap_eV": {"r²SCAN+rVV10": 4.28, "r²SCAN": 4.3, "PBEsol": 3.78, "LDA": 3.68, "HSE06": 5.41}, "last_filled_and_first_empty_levels'_shifts_from_the_polar_phase_eV": {"HSE06": [-0.1, 0.01]}}, "non-polar orthorhombic (Pbcn)": {"search": "PET-MAD relaxed 51 starts, of which 50 kept this phase, and r²SCAN+rVV10 refined 2.", "not_found": "In r²SCAN+rVV10 it relaxed to a structure nearer to the tetragonal phase. It ended 0.22 Å rms from the pure tetragonal phase, with 0 atoms over 0.7 Å from its sites, and 9% of the way to the polar phase. That end lies at -0.9 meV per formula unit from the polar phase."}}, "r²SCAN+rVV10_structure_of_the_polar_phase": {"cell_A": [[10.545, 0.0, 0.0], [0.0, 10.038, 0.0], [0.0, 0.0, 10.112]], "fractional_positions": {"Al": "0.0308 0.9977 0.0134; 0.5347 0.4950 0.5128", "Zr": "0.0174 0.0117 0.4955; 0.9844 0.2356 0.2405; 0.9843 0.2360 0.7524; 0.0126 0.5106 0.9999; 0.0080 0.5064 0.5014; 0.9837 0.7469 0.2518; 0.9842 0.7506 0.7560; 0.2381 0.0097 0.2474; 0.2308 0.0066 0.7534; 0.2608 0.2415 0.9994; 0.2681 0.2489 0.4998; 0.2318 0.5058 0.7464; 0.2679 0.7434 0.9931; 0.2617 0.7405 0.4982; 0.5083 0.0061 0.0040; 0.5132 0.0090 0.4967; 0.4873 0.2522 0.2581; 0.4843 0.2430 0.7492; 0.5157 0.5105 0.9942; 0.4839 0.7363 0.2512; 0.7347 0.0098 0.2443; 0.7324 0.0093 0.7532; 0.7626 0.2415 0.9989; 0.7669 0.2411 0.4976; 0.7303 0.5085 0.2530; 0.7375 0.5081 0.7484; 0.7688 0.7512 0.0018; 0.7613 0.7433 0.5020", "Ta": "0.2291 0.5104 0.2485; 0.4841 0.7326 0.7373", "O": "0.1371 0.1405 0.1241; 0.1174 0.1473 0.3736; 0.1373 0.1443 0.6266; 0.1007 0.1300 0.8816; 0.0697 0.4113 0.1796; 0.1846 0.4145 0.4193; 0.0680 0.4052 0.6740; 0.1802 0.4080 0.9247; 0.1421 0.6412 0.1286; 0.1046 0.6381 0.3738; 0.1368 0.6410 0.6244; 0.1146 0.6444 0.8764; 0.0688 0.9092 0.1737; 0.1823 0.9068 0.4210; 0.0722 0.9058 0.6703; 0.1786 0.9079 0.9315; 0.3866 0.1189 0.1293; 0.3663 0.1135 0.3780; 0.3852 0.1019 0.6281; 0.3568 0.1078 0.8785; 0.3123 0.3534 0.1847; 0.4366 0.3577 0.4355; 0.3160 0.3395 0.6803; 0.4293 0.3441 0.9288; 0.3820 0.6023 0.1189; 0.3401 0.6201 0.3555; 0.4012 0.6047 0.6071; 0.3682 0.6085 0.8615; 0.3244 0.8494 0.1631; 0.4284 0.8441 0.4248; 0.3200 0.8296 0.6836; 0.4350 0.8392 0.9124; 0.6355 0.1443 0.1256; 0.6158 0.1443 0.3750; 0.6343 0.1385 0.6255; 0.6029 0.1414 0.8776; 0.5679 0.4095 0.1716; 0.6796 0.4077 0.4322; 0.5685 0.4082 0.6750; 0.6821 0.4123 0.9245; 0.6352 0.6462 0.1240; 0.5966 0.6281 0.3809; 0.6334 0.6405 0.6254; 0.6092 0.6519 0.8673; 0.5659 0.9084 0.1801; 0.6803 0.9078 0.4263; 0.5629 0.8928 0.6761; 0.6803 0.9144 0.9337; 0.8945 0.0995 0.1071; 0.8670 0.1058 0.3670; 0.8866 0.1045 0.6197; 0.8461 0.1260 0.8601; 0.8173 0.3390 0.1797; 0.9329 0.3401 0.4230; 0.8201 0.3447 0.6715; 0.9312 0.3476 0.9271; 0.8874 0.6082 0.1283; 0.8559 0.6091 0.3784; 0.8864 0.6105 0.6289; 0.8633 0.6150 0.8783; 0.8153 0.8395 0.1830; 0.9315 0.8426 0.4304; 0.8149 0.8418 0.6814; 0.9348 0.8609 0.9319"}}, "run_times": ["one phase's search with PET-MAD, and its r²SCAN+rVV10 relaxations in our DFT code, 20 runs (96 atoms): 121 to 1,934 s each on 8 vCPUs (AMD EPYC, Intel Xeon).", "tighter r²SCAN+rVV10 relaxations of the phases in our DFT code, 12 runs (96 atoms): 56 to 338 s each on 8 vCPUs (AMD EPYC, Intel Xeon).", "r²SCAN+rVV10 single points in our DFT code, with a search for lower electronic states and Bader charges (96 atoms): 1,399 s on 16 vCPUs (AMD EPYC 9755).", "the phases, bands and saddle relaxed again in r²SCAN, in our DFT code, with steps from PET-MAD (96 atoms): 2,543 s on 8 vCPUs (Intel Xeon).", "tighter r²SCAN relaxations of the phases in our DFT code (96 atoms): 186 s on 8 vCPUs (AMD EPYC).", "r²SCAN single points in our DFT code, with a search for lower electronic states (96 atoms): 372 s on 16 vCPUs (Intel Xeon).", "the phases, bands and saddle relaxed again in PBEsol, in our DFT code, with steps from PET-MAD (96 atoms): 1,544 s on 8 vCPUs (Intel Xeon).", "tighter PBEsol relaxations of the phases in our DFT code (96 atoms): 294 s on 8 vCPUs (Intel Xeon).", "PBEsol single points in our DFT code, with a search for lower electronic states (96 atoms): 112 s on 16 vCPUs (Intel Xeon).", "the phases, bands and saddle relaxed again in LDA, in our DFT code, with steps from PET-MAD (96 atoms): 1,887 s on 8 vCPUs (AMD EPYC).", "tighter LDA relaxations of the phases in our DFT code (96 atoms): 194 s on 8 vCPUs (Intel Xeon).", "LDA single points in our DFT code, with a search for lower electronic states (96 atoms): 165 s on 16 vCPUs (Intel Xeon).", "HSE06 single points in our DFT code, with a search for lower electronic states (96 atoms): 1,428 s on 16 vCPUs (AMD EPYC).", "r²SCAN+rVV10 single points in our DFT code, with a search for lower electronic states, 3 runs (96 atoms): 156 to 258 s each on 16 vCPUs (AMD EPYC, Intel Xeon).", "HSE06 single points in our DFT code, with a search for lower electronic states, 2 runs (96 atoms): 12 to 75 s each on one H100."]}